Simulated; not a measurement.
{"formula": "CoV2S6", "space_group": "C2/m", "property": "electric field gradients and quadrupole couplings", "method": {"name": "r²SCAN+rVV10", "program": "dft", "known_error": "In our tests on 74 crystals, none a known magnet or with a U, 83 quadrupole couplings lay typically 10% from the measured ones, but small ones can be far off, and in four salts with nearly degenerate d orbitals Fe's Mössbauer splittings were mostly 1.6 to 3 times too large."}, "notes": ["The gradients are for atoms at rest. Vzz is the tensor's principal value of largest size. A coupling is the size of eQVzz/h, for the isotope's tabulated quadrupole moment Q (Stone, IAEA, INDC(NDS)-0833, 2021). A site's number counts its element's sites in the structure's order.", "The gradients are those of the magnetic state, whose order, uneven filling of the orbitals or slight distortion can give a site a gradient or an asymmetry that the structure's symmetry forbids. Where it makes a site's atoms differ, the largest is given. An NQR line leaves out the hyperfine field of that order, which would split it.", "The remaining notes are on the crystal's structure and ground state.", "Without a U, r²SCAN+rVV10 can turn an insulating sulfide or selenide with moments into a metal, as r²SCAN did GaV₄S₈ in our tests, though most such metals had no gap in HSE06 either.", "r²SCAN+rVV10 can give a metal moments that are too large, or that the real one lacks, and can choose the wrong order."], "caution": "Some of these results are doubtful; see the notes after them.", "values": {"sites": {"Co": {"Vzz_1e21_V_per_m2": -5.75, "asymmetry": 0.38, "isotope": "59Co", "quadrupole_coupling_size_MHz": 58.4, "highest_NQR_line_MHz": 12.3}, "V": {"Vzz_1e21_V_per_m2": -1.88, "asymmetry": 0.62, "Vzz_axis": "along c (towards a neighbouring S)", "isotope": "51V", "quadrupole_coupling_size_MHz": 2.36, "highest_NQR_line_MHz": 0.486}, "S1": {"Vzz_1e21_V_per_m2": -7.15, "asymmetry": 0.12, "isotope": "33S", "quadrupole_coupling_size_MHz": 12.0, "highest_NQR_line_MHz": 6.02}, "S2": {"Vzz_1e21_V_per_m2": -2.92, "asymmetry": 0.98, "isotope": "33S", "quadrupole_coupling_size_MHz": 4.91, "highest_NQR_line_MHz": 2.82}, "S3": {"Vzz_1e21_V_per_m2": -2.66, "asymmetry": 0.38, "isotope": "33S", "quadrupole_coupling_size_MHz": 4.46, "highest_NQR_line_MHz": 2.28}}}, "structure": {"cell": {"a": 11.784, "b": 3.083, "c": 9.565, "beta": 117.33}, "sites": [["Co", "2a", 0, 0, 0], ["V", "4i", 0.3231, 0, 0.7098], ["S", "4i", 0.0073, 0, 0.2326], ["S", "4i", 0.2077, 0, 0.1244], ["S", "4i", 0.3344, 0, 0.4588]], "relaxed_in": "r²SCAN+rVV10", "starting_structure": "a calculated one from the Alexandria database"}, "ground_state": {"method": "r²SCAN+rVV10", "program": "dft", "energy_above_hull_meV_per_atom": 144, "magnetic_order": "antiferromagnetic", "kind_of_order_is_decided_in_this_method": false}, "notes_on_the_results": {"notes": ["By Löwdin's projections, V's d orbitals hold 3.80 electrons, and dxy + dx²−y² − (dxz + dyz)/2 − dz² is −0.14, with z along the axis of Vzz. These counts move charge from anions to cations, so they compare only between sites with like neighbours, and to about 0.03 electron. A positive imbalance makes Vzz more positive, but uneven p orbitals, which aren't counted, often outweigh it.", "At Co, S1, S2 and S3, a coarser mesh of k-points may change the gradient by up to a quarter, or by 0.04 × 10²¹ V/m² where it is small.", "Where the asymmetry is near 1, Vzz's sign and axis say little.", "The remaining notes are on the crystal's structure and ground state.", "The magnetic order is undecided, since the lowest states are too close to rank with confidence."]}, "run_times": {"this_property": ["r²SCAN+rVV10 single point with electric field gradients, 2 runs (18 atoms, spin-polarised): 90 s (400 k-points) and 98 s (720 k-points) on 16 vCPUs (AMD EPYC).", "r²SCAN+rVV10 single point (18 atoms, 480 k-points, spin-polarised): 1.8 min on 16 vCPUs (AMD EPYC).", "Together these used 79 vCPU-minutes."]}}